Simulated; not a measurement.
{"formula": "K3B6O10Br", "space_group": "R3m", "property": "point defect", "of": {"defect": "O vacancy", "site": ["O", "3a", 0, 0, 0.6624]}, "method": {"name": "DD-RSH-CAM supercell at one k-point, with the atoms held where r²SCAN left them after a search in PBEsol, and corrected for its size", "program": "VASP 6.6.1, with our DFT code for the band gap and the permittivities, and pydefect 0.10.1 for the correction", "known_error": "Seven anion vacancies' levels were 0.2 eV from measured ones on average."}, "notes": ["Charges from +2 to 0 were calculated, in a supercell of 80 atoms whose images lie 10.1 Å apart. There, at one mean-value k-point, away from Γ, VASP relaxed nine defect structures with PBEsol, and then, with r²SCAN, the best at each charge that the defect held. A relaxation stops, often at its first step in the second functional, once it is predicted to gain under 4 meV more in the first or 8 meV in the second, and that gain is counted. One that runs out of steps may have up to 50 meV left. The size correction (after Kumagai and Oba) uses a static permittivity of 4.9 to 5.1 by axis. Of three sites it is on the one that is lowest at a charge of +2, by 0.06 and 0.47 eV in PBEsol. Its other charges were started only there, and on another site its levels may differ.", "In our tests on nine oxides of Zn, Cd or main-group metals, DD-RSH-CAM's gap was always wider than the measured one, by 0.7 eV on average. So this gap may be too wide, and levels may lie nearer one edge or both than is given.", "The remaining notes are on the crystal's structure and ground state.", "The gap in r²SCAN is typically 20 to 30% too narrow, by our tests."], "caution": "Some of these results are doubtful; see the notes after them.", "structure": {"cell": {"a": 10.114, "c": 8.859}, "sites": [["K", "9b", 0.1527, 0.8473, 0], ["B", "9b", 0.1501, 0.8499, 0.5538], ["B", "9b", 0.2461, 0.7539, 0.3359], ["O", "3a", 0, 0, 0.6624], ["O", "9b", 0.2222, 0.7778, 0.4928], ["O", "18c", 0.1002, 0.4328, 0.2572], ["Br", "3a", 0, 0, 0.2205]], "relaxed_in": "r²SCAN", "starting_structure": "a measured one from the Crystallography Open Database"}, "values": {"host_band_gap_eV": 8.84, "stable_charges": [2, 0], "further_charges_may_be_stable": true, "transition_levels": [{"charges": "+2/0", "above_valence_band_eV": 4.89, "below_conduction_band_eV": 3.95}]}, "ground_state": {"method": "r²SCAN", "program": "our DFT code", "energy_above_hull_meV_per_atom": 0, "magnetic_order": "none"}, "notes_on_the_results": {"notes": ["VASP then ran DD-RSH-CAM on three of the defect's structures and on the perfect cell, with the atoms held. Those are the states that were stable in r²SCAN or might become so, and the hybrid hasn't tested any other charge. The valence-band top is the perfect cell's highest level, moved by r²SCAN's step from its k-point to the true top, and the gap of 8.8 eV is DD-RSH-CAM's by our DFT code. DD-RSH-CAM's share of exact exchange falls from 100% at short range to 40% at long range, which is the inverse of the crystal's electronic permittivity, and is half way between at 0.3 Å.", "As the Fermi level rises through the gap, the defect's charge goes from +2 to 0. (+2/0) lies 4.89 eV above the valence-band top and 3.95 eV below the conduction-band bottom. It takes more than one electron at once, but there the charge +1 lies 0.05 eV higher, so near that a negative U isn't shown. No negative state was found to be stable in the gap.", "Counting from the valence-band top, the study from r²SCAN's energies, in HSE06's gap of 6.7 eV, has (+2/+1) at 3.14 eV; (+1/0) at 3.14 eV. That puts (+2/+1) 3.52 eV and (+1/0) 3.51 eV below HSE06's conduction-band bottom.", "At a charge of +2, its 3 nearest B (at first 1.53 Å away) move about 0.5 Å outwards. At a charge of 0, its 3 nearest B (at first 1.53 Å away) move about 0.05 Å inwards.", "No run was made at a negative charge, since the search stops where PBEsol shows no level of the defect's own for more electrons, so such a state isn't ruled out."]}, "run_times": {"this_property": ["Our DFT code, r²SCAN DFPT permittivity and Born charges with their ground state (20 atoms, 54 k-points, further k-points of its own for the field's response): 7 s on 16 vCPUs (AMD EPYC).", "Our DFT code, RPA@r²SCAN dielectric matrix at one q-point with its ground state (20 atoms, 4 k-points, 1,091 empty bands, 150 eV screening cutoff): 12 s on 16 vCPUs (AMD EPYC).", "Our DFT code, DD-RSH-CAM single point (20 atoms, 3×3×3 k-mesh): 44 s on 16 vCPUs (Intel Xeon).", "Our DFT code, r²SCAN single point (20 atoms, 54 k-points): 11 s on 4 vCPUs (AMD EPYC).", "Our DFT code, HSE06 single point (20 atoms, 3×3×3 k-mesh): 18 s on 16 vCPUs (Intel Xeon).", "Our DFT code, r²SCAN single point with band energies (20 atoms, 100 k-points, bands at 4 k-points): 15 s on 4 vCPUs (Intel Xeon).", "Our DFT code, r²SCAN DFPT Γ-point phonons, permittivity and Born charges with their ground state (20 atoms, 54 k-points, further k-points of its own for the field's response): 35 s on 16 vCPUs (AMD EPYC).", "pydefect, finite-size charge corrections, 10 runs: 1 to 4 s each on 4 vCPUs, summing to 27 s.", "Its runs, timed or not, include those on the perfect crystal, and the semilocal search for the defect's structures."]}}